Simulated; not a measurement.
{"formula": "La2Rh3Ir2B4", "space_group": "Fmmm", "property": "plasma frequency and Fermi velocity", "method": {"name": "r²SCAN", "program": "The DFT code and BoltzTraP2 26.3.1", "known_error": "In our tests on 28 metals, its plasma frequencies missed the measured ones by 13% in the median and were mostly too high, most of all in the magnets Fe and FeSn, at 1.7 and 2.6 times the measured."}, "notes": ["BoltzTraP2 interpolated the bands from 240 irreducible k-points. The sums over the Fermi surface are at 300 K, without spin–orbit coupling. The plasma frequency is Drude's, unscreened. All electrons are taken to have one mean free path λ, which isn't calculated. Correlations that make electrons heavier are left out."], "structure": {"cell": {"a": 5.553, "b": 10.039, "c": 11.329}, "sites": [["La", "8i", 0, 0, 0.3571], ["Rh", "4a", 0, 0, 0], ["Rh", "8f", 0.25, 0.25, 0.25], ["Ir", "8e", 0.25, 0.25, 0], ["B", "16m", 0, 0.1632, 0.1287]], "relaxed_in": "r²SCAN", "starting_structure": "a calculated one from the Open Quantum Materials Database"}, "values": {"plasma_frequency_eV": 2.6, "rms_fermi_velocity_1e5_m_per_s": 3.56, "resistivity_times_mean_free_path_1e-16_ohm_m2": 27.9, "lowest_plasma_frequency_eV": 1.82, "highest_plasma_frequency_eV": 3.66, "resistivity_times_mean_free_path_along_best_axis_1e-16_ohm_m2": 15.5, "resistivity_times_mean_free_path_along_worst_axis_1e-16_ohm_m2": 49.4}, "ground_state": {"method": "r²SCAN", "program": "dft", "energy_above_hull_meV_per_atom": 31, "magnetic_order": "none"}, "notes_on_the_results": {"notes": ["The plasma frequency is 3.66 eV along b, 1.89 along a and 1.82 along c, with a root mean square of 2.60. On their own k-mesh, these sums have 0.29 states per eV and atom at the Fermi level.", "The resistivity times λ is 15.5 × 10⁻¹⁶ Ω m² along b, 44.4 along c and 49.4 along a, with a harmonic mean of 27.9.", "The remaining notes are on the crystal's structure and ground state.", "Another structure of this formula, one from OQMD in space group Fmmm too but with its atoms arranged differently, lies 29 meV per atom below the crystal."]}, "run_times": {"this_property": ["r²SCAN single point with band energies, 3 runs (11 atoms, 7×7×7 k-mesh): from 10 s (bands at 99 k-points) to 19 s (bands at 320 k-points) on 16 vCPUs (AMD EPYC), summing to 42 s.", "BoltzTraP2, band interpolation and Boltzmann transport, 2 runs (11 atoms, 7 bands): 3 s (99 irreducible k-points) and 4 s (240 irreducible k-points) on 4 vCPUs (AMD EPYC).", "Together these used 12 vCPU-minutes."]}}